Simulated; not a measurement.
{"molecule": "SiClI3", "what": "The cross section and rate for the ionisation of chlorotriiodosilane by electrons, with its polarisability, in the gas", "formula": "ClI3Si", "about": "Each species is calculated as one molecule in vacuum, in its lowest form found. Molecules are chosen to fill series, and some have never been made.", "series": ["The ions of MClI3, in the gas", "The ions of SiI3X, in the gas", "The ions of SiClX3, in the gas", "The ions of SiCl₄₋ₙIₙ, in the gas", "The ions of SiClIₙ, in the gas"], "method": {"structure": "The lowest form found of the neutral, a singlet, from starts that the learned potential OrbMol-v2 proposed. It was relaxed in ωB97X-D3(BJ), in PySCF.", "cross_section": "The binary-encounter-Bethe (BEB) model of Kim and Rudd (Phys. Rev. A 50, 3954), a formula with no fitted constant, on the binding and kinetic energies of Hartree–Fock orbitals from PySCF 2.15.1. Those are in def2-TZVP. The level with the largest share (92%) of the orbital that ωB97X-D3(BJ)'s ion lacks is moved to ωB97M-V's vertical ionisation energy, as is any that lies above that, and the others keep Hartree–Fock's energies, which are often too deep. The rates depend strongly on those levels, so they're rougher than the peak. It's the total over all the ions that a collision gives, but leaves out excitation followed by autoionisation. Orbitals of like energies are listed together. Atoms beyond Ne have that basis uncontracted, and SBKJC core potentials, after Huo and Kim (Chem. Phys. Lett. 319, 576). Ionisation from those cores is left out.", "on_G₀W₀'s_levels": "The same sum, on ωB97X-D3(BJ)'s orbitals in that basis, with their binding energies from PySCF's G₀W₀ (density-fitted, by analytic continuation), and with no level moved. Each estimates a band of the photoelectron spectrum, without spin–orbit coupling, though beyond about 20 eV a real band often breaks up into satellites. Levels that DFT puts deeper than 40 eV only keep DFT's energies, and are marked so. A level's make-up is Löwdin's, in the free atoms' orbitals.", "dipole_and_polarisability": "ωB97M-V without its VV10 term, in PySCF, with all electrons in x2c-TZVPPall and diffuse functions. The polarisability is the electronic part alone, from the dipole in small static fields."}, "checks_against_measurements": ["On 13 measured peak cross sections of main-group molecules (etchants, CO2 and halides of Si, Ga, Ge and Sn), BEB on Hartree–Fock's levels is off by a mean of 1.54 Å² (20.6%), and it misses the limits that were set beforehand (20% in values, 50% in their differences, and 85% of those with the right sign). Its mean signed error is -9.8%, and its largest is 3.71 Å². Its differences between related molecules are 38% off, and 10 of the 11 that are clearly not zero have the right sign. On those 13, BEB on G₀W₀'s levels is off by 22.7%, and misses the limits too. On 7 more (alcohols, oxides of nitrogen and C2H2), which are too few to judge, the two are off by 12.5% and 20.6%, or 16.1% and 19.5% with a rough value for SiMe4.", "The rates, and the cross sections away from the peak, aren't checked.", "On 240 measured photoelectron bands up to 20 eV, of 50 small closed-shell molecules with no metal (matched in order), G₀W₀ is off by a mean of 0.24 eV (1.6%) and at most 1.0 eV, which passes the limit of 3% that was set beforehand. On 58 measured first bands of closed shells, many with heavy atoms, G₀W₀ is off by a mean of 0.15 eV (1.3%) and at most 0.5 eV, which passes the limit of 3% that was set beforehand. Radicals' aren't checked.", "On 16 measured polarisabilities (of hydrides, halides, three metallocenes and OsO4), ωB97M-V is off by a mean of 0.31 Å³ (3.6%), which passes the limit of 6% that was set beforehand, as do its trends. It had no case like this one, so this counts as unchecked."], "vertical_ionisation_energy_eV": {"ωB97M-V": 9.58, "PBE0-D3(BJ)": 9.16, "r²SCAN-D4": 8.98, "B2GP-PLYP-D3(BJ)": 9.32, "CCSD(T)": 9.49}, "Hartree–Fock_orbitals_[binding_eV,kinetic_eV,electrons]": [[10.1, 14.3, 2, "moved to the ionisation energy"], [10.4, 14.3, 4], [11.1, 13.8, 6], [12.6, 17.4, 4], [14.5, 17.7, 4], [14.9, 17.7, 2], [18.3, 15.0, 2], [24.9, 10.4, 4], [26.1, 9.0, 2], [30.8, 13.6, 2]], "BEB_cross_section_Å²": {"10 eV": 0.0906, "12 eV": 1.49, "15 eV": 5.0, "20 eV": 10.4, "30 eV": 16.6, "50 eV": 20.3, "70 eV": 20.2, "100 eV": 18.6, "200 eV": 13.7, "500 eV": 7.52, "1000 eV": 4.44}, "its_peak": {"eV": 58, "Å²": 20.5}, "BEB_rate_coefficient_for_Maxwellian_electrons_m³_per_s": {"kT = 2 eV": {"value": 7.9e-16, "with_the_methods'_highest_and_lowest_ionisation_energies": [7.9e-16, 9.1e-16]}, "kT = 3 eV": {"value": 6.2e-15, "with_the_methods'_highest_and_lowest_ionisation_energies": [6.2e-15, 6.7e-15]}, "kT = 5 eV": {"value": 3.7e-14, "with_the_methods'_highest_and_lowest_ionisation_energies": [3.7e-14, 3.9e-14]}, "kT = 10 eV": {"value": 1.7e-13, "with_the_methods'_highest_and_lowest_ionisation_energies": [1.7e-13, 1.8e-13]}}, "on_G₀W₀'s_levels": {"G₀W₀_levels_[binding_eV,kinetic_eV,electrons,make-up]": [[9.7, 14.5, 2, "100% I 5p"], [10.0, 14.7, 4, "96% I 5p"], [10.7, 14.2, 6, "92% I 5p"], [11.9, 18.4, 4, "47% Cl 3p, 46% I 5p"], [13.5, 16.2, 4, "40% Cl 3p, 32% I 5p"], [14.0, 18.1, 2, "43% Cl 3p, 29% I 5p"], [16.9, 14.5, 2, "26% Cl 3p, 25% Si 3s"], [21.5, 10.6, 4, "85% I 5s"], [22.5, 9.4, 2, "69% I 5s"], [26.0, 13.3, 2, "76% Cl 3s"]], "BEB_cross_section_Å²": {"10 eV": 0.0514, "12 eV": 1.98, "15 eV": 6.09, "20 eV": 11.9, "30 eV": 18.7, "50 eV": 22.5, "70 eV": 22.2, "100 eV": 20.3, "200 eV": 14.8, "500 eV": 8.09, "1000 eV": 4.76}, "its_peak": {"eV": 56, "Å²": 22.6}, "BEB_rate_coefficient_for_Maxwellian_electrons_m³_per_s": {"kT = 2 eV": 9.8e-16, "kT = 3 eV": 7.5e-15, "kT = 5 eV": 4.4e-14, "kT = 10 eV": 2e-13}, "agreement": "Its first level, at 9.75 eV, is 1% below ωB97M-V's vertical ionisation energy without its spin–orbit shift. Its peak is 10% above that on Hartree–Fock's levels, and its rate at kT = 3 eV is 20% above theirs."}, "in_ωB97M-V": {"dipole_moment_D": 0.4, "mean_polarisability_Å³": 21.1}, "atoms_in_ωB97X-D3(BJ)_Å": "Si 0.000 0.000 0.000; Cl 1.477 -1.118 -0.834; I 0.752 2.265 0.196; I -0.520 -0.882 2.165; I -1.934 -0.097 -1.409", "run_times": ["ωB97X-D3(BJ) relaxations of a neutral species, with its vibrations, and its single points in four functionals and with spin–orbit coupling, and its ions at that structure, its Hartree–Fock orbitals and its dipole in small fields, in PySCF (5 atoms): 622 s on 8 vCPUs (AMD EPYC).", "ωB97X-D3(BJ) single points of a neutral and its cation, with the neutral's Hartree–Fock orbitals and G0W0 levels, in PySCF (5 atoms): 102 s on 8 vCPUs (Intel Xeon)."]}